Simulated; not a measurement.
{"formula": "AlPO4", "space_group": "R-3", "property": "electric field gradients and quadrupole couplings", "method": {"name": "r²SCAN", "program": "dft", "known_error": "In our tests on 74 crystals, 83 quadrupole couplings of various elements lay typically 10% from the measured ones, and within 25% four times in five, though small ones can be far off."}, "notes": ["The gradients are for atoms at rest. Vzz is the tensor's principal value of largest size. A coupling is the size of eQVzz/h, for the isotope's tabulated quadrupole moment Q (Stone, IAEA, INDC(NDS)-0833, 2021). A site's number counts its element's sites in the structure's order.", "The remaining notes are on the crystal's structure and ground state.", "The gap in r²SCAN is typically 20 to 30% too narrow, by our tests."], "caution": "The crystal's structure or ground state is in some doubt; see the notes after the results.", "structure": {"cell": {"a": 20.885, "c": 5.011}, "sites": [["Al", "18f", 0.0493, 0.2479, 0.3056], ["P", "18f", 0.0505, 0.8049, 0.2091], ["O", "18f", 0.0095, 0.5847, 0.9859], ["O", "18f", 0.0119, 0.2037, 0.608], ["O", "18f", 0.0209, 0.7791, 0.9282], ["O", "18f", 0.1086, 0.5559, 0.8633]], "relaxed_in": "r²SCAN", "starting_structure": "a calculated one from the Materials Project"}, "values": {"sites": {"Al": {"Vzz_1e21_V_per_m2": 0.63, "asymmetry": 0.55, "Vzz_axis": "at 28° to its shortest bond (to O)", "isotope": "27Al", "quadrupole_coupling_size_MHz": 2.24, "highest_NQR_line_MHz": 0.639}, "P": {"Vzz_1e21_V_per_m2": 1.04, "asymmetry": 0.53}, "O1": {"Vzz_1e21_V_per_m2": 10.9, "asymmetry": 0.05, "isotope": "17O", "quadrupole_coupling_size_MHz": 6.72, "highest_NQR_line_MHz": 2.02}, "O2": {"Vzz_1e21_V_per_m2": 10.2, "asymmetry": 0.17, "isotope": "17O", "quadrupole_coupling_size_MHz": 6.32, "highest_NQR_line_MHz": 1.88}, "O3": {"Vzz_1e21_V_per_m2": 10.7, "asymmetry": 0.11, "isotope": "17O", "quadrupole_coupling_size_MHz": 6.64, "highest_NQR_line_MHz": 1.99}, "O4": {"Vzz_1e21_V_per_m2": 10.6, "asymmetry": 0.11, "isotope": "17O", "quadrupole_coupling_size_MHz": 6.54, "highest_NQR_line_MHz": 1.96}}}, "ground_state": {"method": "r²SCAN", "program": "dft", "energy_above_hull_meV_per_atom": 15, "magnetic_order": "none"}, "notes_on_the_results": {"notes": ["By Löwdin's projections, Al's p orbital along the axis of Vzz holds 0.35 electrons, and the two across it 0.36 each on average. These counts move charge from anions to cations, so they compare only between sites with like neighbours, and to about 0.03 electron. In our tests an imbalance of under 0.2 electron followed the gradient poorly.", "The remaining notes are on the crystal's structure and ground state.", "The crystal lies 15 meV per atom above another structure of this formula, a measured one (COD 9010367) in space group P3_121."]}, "run_times": {"this_property": ["r²SCAN single point with electric field gradients (36 atoms, 72 k-points): 11 s on 16 vCPUs (AMD EPYC).", "r²SCAN single point (36 atoms, 72 k-points): 18 s on 16 vCPUs (AMD EPYC).", "Together these used 7.7 vCPU-minutes."]}}